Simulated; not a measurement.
{"material": "amorphous Al₀.₇Tm₀.₃O₁.₅ on monolayer WSe₂", "family": "amorphous insulators on monolayer channels", "design": {"channel": "WSe2", "host": "Al", "guest": "Tm", "share": 0.3, "nitrogen": 0}, "what": "one periodic stack of amorphous Al₀.₇Tm₀.₃O₁.₅ and monolayer WSe₂, with two interfaces", "formula": "Al38Tm16W12H8O85Se24", "method": "A stack is periodic, with one perfect trigonal prismatic sheet of 12 formula units between the two faces of a film of the insulator. The film was melted and quenched alone by the learned potential PET-MAD, with every mass set to 25 u, and four hydrogens on each face, which extra anions balance (two H₂O in an oxide). Restraints kept it within 21 Å, the anions apart, and each hydrogen on an anion near its face. That potential, with D3's dispersion, laid the sheet on the film and set the stack's height. Then r²SCAN+rVV10 relaxed its atoms for up to about eight steps at Γ, and r²SCAN at one other k-point lined up the sheet and the film's middle by the potentials at their atoms. The insulator's edges are medians over 6 cells of the glass alone, which PET-MAD quenched and r²SCAN relaxed. They are from PBE0 with 1/ε∞ of exact exchange, in one snapshot of PET-MAD's zero-point and 300 K vibrations. The sheet is cut from the 2H crystal, as r²SCAN+rVV10 relaxes that. Its edges are the free sheet's in HSE06, each moved as spin–orbit coupling moves r²SCAN's. The code is our DFT code, but for the crystal, the spin–orbit shifts and the glass's ε∞, which are VASP's.", "check_against_measurements": {"summary": "This method failed its check, against 20 barriers for holes by photoemission on MoS₂ and WS₂ of one or more layers. A change of insulator was 1.31 eV off (root mean square), where 0.5 was allowed and predicting no change gives 1.28. The values were 1.0 eV off, and the worst, one each of TiO₂ and ZnO, 2.5 eV. Three changes of channel on silica were 0.95 eV off, against 0.57. Six conduction edges by internal photoemission were from 0.4 eV too low to 1.4 eV too high. These figures are from before hydrogen was tethered to the anions in the melt. The channel's gap, which the barrier for electrons subtracts, is unchecked, as are the density, the permittivity and the bonds.", "properties": {}}, "known_limit": "Where our DFT code holds a lanthanide's 4f shell in the core, it uses pslibrary's PAW files with an added f projector. That projector was set by agreement with VASP, so a repeat in VASP isn't wholly independent.", "caveats": ["The barriers rest on the dipoles of the film's faces, which the potential and the assumed amount of hydrogen set, and the standard errors leave that out. The potential feels no long-range field, and nothing keeps a film unpolarised. So a stack's barriers are for the film's middle, between faces whose own can differ by 2 eV. An insulator that is grown on a sheet may meet it quite differently, and its screening of the sheet's gap isn't included.", "A stack has a gap if r²SCAN gives it over 0.3 eV at its one k-point. The others are averaged in, and the mean is unsound if they are the majority.", "The learned potential treated Tm as Lu. DFT has Tm with its 4f shell in the core, so the edges leave out any 4f levels.", "By our own rule, a cell is partly crystallised if its cations' strongest Bragg peak is over half a perfect crystal's. Glassy ones have 0.15 to 0.4 of it, and some lie between.", "The hybrid's gaps of these glasses can miss those of real films by about 2 eV either way. Silica's is 9.9 eV against a measured 8.9 (Afanas'ev and Stesmans, 2000).", "The quick quench leaves defects in some films, such as molecules of water, or silicon with under four anions."], "this_stack": {"electron_barrier_ev": 1.863, "hole_barrier_ev": 2.925, "r2scan_gap_at_one_k_point_ev": 2.3}, "mean_of_all_stacks": {"electron_barrier_ev": 1.728, "hole_barrier_ev": 3.062, "percent_with_a_gap": 100.0}, "partly_crystallised": false, "strongest_bragg_peak_of_the_cations": 0.224, "closest_pair_across_without_hydrogen": {"atoms": "Se–O", "angstrom": 3.07}, "hydrogens_on_no_anion": 0, "oxygens_with_two_or_more_hydrogens": 0, "quench_ps": 13.8, "structure_from_learned_potential": {"lattice_angstrom": [[11.424, 0.0, 0.0], [-5.712, 9.894, 0.0], [0.0, 0.0, 27.021]], "sites_fractional": [["W", 0.1686, 0.6726, 0.0501], ["Se", 0.8358, 0.3393, 0.9881], ["Se", 0.8357, 0.34, 0.1112], ["W", 0.3358, 0.0066, 0.0501], ["Se", 0.0026, 0.6732, 0.9884], ["Se", 0.0017, 0.6722, 0.1115], ["W", 0.1688, 0.1733, 0.0503], ["Se", 0.8358, 0.8396, 0.9883], ["Se", 0.8351, 0.8392, 0.1117], ["W", 0.3349, 0.5055, 0.0499], ["Se", 0.0023, 0.1726, 0.9884], ["Se", 0.0021, 0.1732, 0.1117], ["W", 0.5028, 0.8403, 0.0498], ["Se", 0.1691, 0.5064, 0.9884], ["Se", 0.1688, 0.5063, 0.1114], ["W", 0.502, 0.3394, 0.0497], ["Se", 0.1687, 0.0064, 0.9892], ["Se", 0.1687, 0.0061, 0.1118], ["W", 0.6698, 0.6726, 0.0496], ["Se", 0.335, 0.3393, 0.9885], ["Se", 0.3359, 0.3399, 0.1116], ["W", 0.8358, 0.006, 0.05], ["Se", 0.5022, 0.673, 0.9884], ["Se", 0.5031, 0.6729, 0.1106], ["W", 0.6693, 0.1731, 0.0497], ["Se", 0.3357, 0.8396, 0.9886], ["Se", 0.3355, 0.8395, 0.1113], ["W", 0.8352, 0.5061, 0.0495], ["Se", 0.502, 0.1723, 0.9883], ["Se", 0.5026, 0.1733, 0.1113], ["W", 0.0015, 0.8391, 0.0502], ["Se", 0.6684, 0.5054, 0.9877], ["Se", 0.6689, 0.5058, 0.1112], ["W", 0.0023, 0.3395, 0.0498], ["Se", 0.6694, 0.0063, 0.9883], ["Se", 0.6688, 0.0065, 0.1114], ["Al", 0.3506, 0.5007, 0.3746], ["Tm", 0.0863, 0.0569, 0.7381], ["O", 0.3626, 0.6739, 0.6187], ["O", 0.5849, 0.262, 0.7882], ["O", 0.4602, 0.0513, 0.7132], ["O", 0.4506, 0.1432, 0.3547], ["Al", 0.4843, 0.1408, 0.6561], ["O", 0.0554, 0.1942, 0.545], ["O", 0.6557, 0.2414, 0.6404], ["O", 0.6525, 0.0553, 0.7853], ["Al", 0.7279, 0.9473, 0.6104], ["O", 0.2914, 0.9986, 0.5239], ["O", 0.4556, 0.2771, 0.6641], ["O", 0.6055, 0.7618, 0.6107], ["Tm", 0.5859, 0.4413, 0.8222], ["O", 0.9206, 0.3395, 0.5195], ["Tm", 0.8031, 0.7355, 0.7559], ["Tm", 0.0073, 0.7891, 0.6597], ["Al", 0.4474, 0.1048, 0.773], ["O", 0.8819, 0.1737, 0.6108], ["O", 0.8963, 0.6163, 0.7197], ["Tm", 0.0472, 0.0819, 0.6097], ["Al", 0.3365, 0.6136, 0.4829], ["Al", 0.3122, 0.8841, 0.6921], ["Al", 0.5458, 0.9826, 0.84], ["O", 0.8587, 0.9304, 0.8668], ["O", 0.0627, 0.4723, 0.5949], ["Al", 0.061, 0.4023, 0.3265], ["O", 0.5026, 0.2539, 0.4453], ["Al", 0.0483, 0.6166, 0.7292], ["O", 0.4297, 0.5993, 0.5344], ["O", 0.1807, 0.6067, 0.4687], ["O", 0.8872, 0.6979, 0.349], ["O", 0.9679, 0.2302, 0.3245], ["O", 0.1176, 0.9445, 0.6068], ["O", 0.365, 0.974, 0.6306], ["Al", 0.8165, 0.6802, 0.4842], ["O", 0.1736, 0.4102, 0.3756], ["O", 0.0122, 0.2085, 0.4414], ["Al", 0.7575, 0.2783, 0.4931], ["O", 0.083, 0.7798, 0.4068], ["O", 0.1709, 0.1745, 0.6742], ["O", 0.138, 0.5024, 0.2752], ["Tm", 0.1861, 0.7947, 0.4775], ["Al", 0.1304, 0.2239, 0.4857], ["Tm", 0.6864, 0.5963, 0.3782], ["O", 0.3338, 0.6691, 0.2108], ["O", 0.6423, 0.1357, 0.8714], ["O", 0.397, 0.6328, 0.3314], ["O", 0.6724, 0.4021, 0.3619], ["Tm", 0.8549, 0.093, 0.8136], ["O", 0.4503, 0.8793, 0.3684], ["O", 0.374, 0.7872, 0.7229], ["O", 0.7344, 0.6829, 0.5358], ["Al", 0.7162, 0.2586, 0.8247], ["Al", 0.1914, 0.6337, 0.6152], ["O", 0.8266, 0.3491, 0.4352], ["O", 0.8801, 0.2956, 0.8054], ["Al", 0.34, 0.1106, 0.4715], ["O", 0.3611, 0.3723, 0.7971], ["Tm", 0.0662, 0.1577, 0.3716], ["O", 0.4133, 0.2692, 0.8702], ["O", 0.6435, 0.7575, 0.3731], ["O", 0.752, 0.4219, 0.8511], ["O", 0.1722, 0.743, 0.5717], ["Tm", 0.3159, 0.7245, 0.2814], ["O", 0.1027, 0.1293, 0.8346], ["Al", 0.4935, 0.6267, 0.6516], ["O", 0.8526, 0.8982, 0.6068], ["Al", 0.481, 0.7545, 0.5664], ["Tm", 0.678, 0.4504, 0.6738], ["Al", 0.9695, 0.3248, 0.7477], ["Tm", 0.2729, 0.9404, 0.352], ["Al", 0.0197, 0.6597, 0.3563], ["O", 0.6077, 0.5613, 0.6348], ["O", 0.0171, 0.8717, 0.7946], ["Al", 0.7932, 0.3559, 0.3728], ["Al", 0.5873, 0.3949, 0.4899], ["O", 0.4446, 0.3504, 0.5224], ["Tm", 0.9191, 0.5403, 0.5572], ["Tm", 0.0402, 0.4062, 0.4447], ["Al", 0.4708, 0.549, 0.7421], ["O", 0.41, 0.6217, 0.4249], ["O", 0.2106, 0.1457, 0.4595], ["O", 0.4473, 0.4195, 0.3724], ["Al", 0.7373, 0.7033, 0.5979], ["O", 0.7492, 0.8871, 0.7798], ["O", 0.232, 0.4066, 0.4926], ["O", 0.8975, 0.9692, 0.3752], ["O", 0.6829, 0.6564, 0.8302], ["Al", 0.7609, 0.8818, 0.4133], ["O", 0.6837, 0.5377, 0.452], ["Al", 0.6944, 0.812, 0.8423], ["Al", 0.997, 0.3035, 0.5697], ["O", 0.5731, 0.7074, 0.71], ["O", 0.3865, 0.9576, 0.8123], ["Al", 0.1917, 0.8869, 0.792], ["Al", 0.2448, 0.923, 0.5811], ["O", 0.6246, 0.114, 0.4841], ["Al", 0.3534, 0.4221, 0.5421], ["O", 0.4198, 0.8002, 0.5073], ["Al", 0.4988, 0.2981, 0.3802], ["O", 0.3626, 0.935, 0.2783], ["O", 0.8517, 0.624, 0.6162], ["O", 0.7324, 0.1877, 0.3537], ["O", 0.2865, 0.0995, 0.7828], ["O", 0.7177, 0.3885, 0.5243], ["O", 0.1828, 0.903, 0.7211], ["Al", 0.9795, 0.8619, 0.3837], ["O", 0.3398, 0.9792, 0.4339], ["Al", 0.4896, 0.7546, 0.379], ["O", 0.5705, 0.8505, 0.857], ["O", 0.6887, 0.0111, 0.6649], ["Al", 0.0173, 0.9541, 0.8508], ["O", 0.1442, 0.9195, 0.8718], ["O", 0.3736, 0.5888, 0.783], ["O", 0.6513, 0.9229, 0.4427], ["Tm", 0.5526, 0.067, 0.403], ["Al", 0.7774, 0.1937, 0.6564], ["Al", 0.3246, 0.3179, 0.6561], ["O", 0.9671, 0.4777, 0.3572], ["O", 0.1563, 0.7127, 0.7818], ["O", 0.9278, 0.8862, 0.7018], ["O", 0.1056, 0.4986, 0.7419], ["Al", 0.2689, 0.6472, 0.7629], ["O", 0.3774, 0.4741, 0.6873], ["O", 0.2812, 0.3504, 0.5983], ["Al", 0.2779, 0.2099, 0.8271], ["O", 0.127, 0.0033, 0.3572], ["O", 0.6113, 0.5134, 0.7449], ["O", 0.8487, 0.798, 0.4367], ["O", 0.6292, 0.9385, 0.5581], ["Tm", 0.5962, 0.9008, 0.7304], ["O", 0.8668, 0.3163, 0.6996], ["O", 0.1455, 0.6946, 0.6707], ["O", 0.1587, 0.7323, 0.3195], ["Al", 0.5854, 0.9487, 0.4976], ["O", 0.9652, 0.6755, 0.4993], ["O", 0.9874, 0.1783, 0.7519], ["H", 0.81, 0.1784, 0.3403], ["H", 0.4089, 0.6889, 0.1898], ["H", 0.1623, 0.4734, 0.2454], ["H", 0.4472, 0.0158, 0.2726], ["H", 0.4332, 0.2133, 0.8913], ["H", 0.1851, 0.9398, 0.9042], ["H", 0.8261, 0.4718, 0.8734], ["H", 0.3325, 0.4418, 0.8025]]}, "structure_after_r2scan": {"lattice_angstrom": [[11.424, 0.0, 0.0], [-5.712, 9.894, 0.0], [0.0, 0.0, 27.021]], "sites_fractional": [["W", 0.1064, 0.6583, 0.0331], ["Se", 0.7722, 0.324, 0.9717], ["Se", 0.774, 0.3261, 0.0956], ["W", 0.2721, 0.9906, 0.0335], ["Se", 0.9392, 0.6576, 0.9711], ["Se", 0.9398, 0.6585, 0.0948], ["W", 0.1059, 0.1592, 0.0328], ["Se", 0.77, 0.8233, 0.9716], ["Se", 0.7722, 0.824, 0.0951], ["W", 0.2724, 0.4911, 0.0329], ["Se", 0.9382, 0.1585, 0.9712], ["Se", 0.9397, 0.1585, 0.0949], ["W", 0.4401, 0.8254, 0.0336], ["Se", 0.1057, 0.4913, 0.9711], ["Se", 0.1067, 0.4921, 0.095], ["W", 0.4389, 0.3242, 0.0332], ["Se", 0.1044, 0.9918, 0.9715], ["Se", 0.1049, 0.9915, 0.0946], ["W", 0.6058, 0.657, 0.0332], ["Se", 0.2734, 0.325, 0.9709], ["Se", 0.2724, 0.3248, 0.0949], ["W", 0.7723, 0.9911, 0.0334], ["Se", 0.4398, 0.6586, 0.9713], ["Se", 0.4395, 0.6574, 0.0943], ["W", 0.6069, 0.1584, 0.0343], ["Se", 0.2743, 0.825, 0.9716], ["Se", 0.2726, 0.8245, 0.0953], ["W", 0.7731, 0.4913, 0.0332], ["Se", 0.4403, 0.1569, 0.9726], ["Se", 0.4383, 0.1575, 0.0955], ["W", 0.9379, 0.824, 0.0329], ["Se", 0.6058, 0.4903, 0.9711], ["Se", 0.6061, 0.4907, 0.095], ["W", 0.9395, 0.3254, 0.0333], ["Se", 0.6063, 0.993, 0.9722], ["Se", 0.6065, 0.991, 0.0959], ["Al", 0.3596, 0.4973, 0.3759], ["Tm", 0.1288, 0.0758, 0.7409], ["O", 0.3631, 0.6782, 0.6186], ["O", 0.6209, 0.2915, 0.7773], ["O", 0.4839, 0.0587, 0.7154], ["O", 0.459, 0.1382, 0.359], ["Al", 0.5044, 0.1468, 0.6584], ["O", 0.0946, 0.2139, 0.5572], ["O", 0.6772, 0.2439, 0.6453], ["O", 0.6841, 0.0811, 0.7894], ["Al", 0.7078, 0.9046, 0.6185], ["O", 0.295, 0.001, 0.527], ["O", 0.4724, 0.2789, 0.6705], ["O", 0.5973, 0.7265, 0.607], ["Tm", 0.619, 0.4649, 0.8268], ["O", 0.9286, 0.3346, 0.5254], ["Tm", 0.8408, 0.7597, 0.7644], ["Tm", 0.0186, 0.792, 0.6635], ["Al", 0.4695, 0.133, 0.7712], ["O", 0.9106, 0.1883, 0.618], ["O", 0.9184, 0.6285, 0.729], ["Tm", 0.0311, 0.072, 0.6199], ["Al", 0.3472, 0.6139, 0.4825], ["Al", 0.3293, 0.8959, 0.6965], ["Al", 0.5676, 0.01, 0.8416], ["O", 0.8928, 0.9502, 0.8686], ["O", 0.0691, 0.4817, 0.5993], ["Al", 0.0673, 0.3944, 0.3331], ["O", 0.5059, 0.2484, 0.4491], ["Al", 0.0678, 0.6239, 0.7349], ["O", 0.4536, 0.6095, 0.53], ["O", 0.1916, 0.6053, 0.4702], ["O", 0.8952, 0.6935, 0.3545], ["O", 0.9753, 0.2224, 0.3342], ["O", 0.1216, 0.9507, 0.6113], ["O", 0.3729, 0.9829, 0.6345], ["Al", 0.8234, 0.663, 0.4877], ["O", 0.1836, 0.4067, 0.3809], ["O", 0.0239, 0.2102, 0.4515], ["Al", 0.7649, 0.2705, 0.4991], ["O", 0.0918, 0.7772, 0.4117], ["O", 0.1884, 0.1867, 0.6721], ["O", 0.1402, 0.4887, 0.2799], ["Tm", 0.1959, 0.791, 0.4831], ["Al", 0.1486, 0.2306, 0.4937], ["Tm", 0.692, 0.5924, 0.3822], ["O", 0.3348, 0.6715, 0.2096], ["O", 0.6361, 0.1704, 0.8678], ["O", 0.4061, 0.6273, 0.3312], ["O", 0.6812, 0.399, 0.3669], ["Tm", 0.882, 0.1016, 0.8169], ["O", 0.4613, 0.8775, 0.3724], ["O", 0.3861, 0.7966, 0.7266], ["O", 0.7585, 0.6433, 0.5458], ["Al", 0.7409, 0.2725, 0.8172], ["Al", 0.1957, 0.6443, 0.6184], ["O", 0.8286, 0.338, 0.4406], ["O", 0.9108, 0.3049, 0.8098], ["Al", 0.3432, 0.1059, 0.4734], ["O", 0.3995, 0.4132, 0.8211], ["Tm", 0.0817, 0.1548, 0.382], ["O", 0.469, 0.2724, 0.868], ["O", 0.6551, 0.76, 0.3766], ["O", 0.7939, 0.445, 0.8422], ["O", 0.1751, 0.7537, 0.5764], ["Tm", 0.315, 0.7127, 0.2811], ["O", 0.1529, 0.1465, 0.8515], ["Al", 0.4794, 0.5959, 0.6495], ["O", 0.8438, 0.8724, 0.6142], ["Al", 0.4788, 0.7474, 0.5675], ["Tm", 0.6954, 0.4507, 0.6882], ["Al", 0.0009, 0.3328, 0.7523], ["Tm", 0.282, 0.9339, 0.3557], ["Al", 0.0272, 0.6545, 0.3623], ["O", 0.6193, 0.5509, 0.6467], ["O", 0.0437, 0.8969, 0.7988], ["Al", 0.7999, 0.3503, 0.378], ["Al", 0.5887, 0.3849, 0.4948], ["O", 0.4461, 0.3445, 0.5279], ["Tm", 0.9082, 0.5338, 0.5631], ["Tm", 0.0454, 0.4043, 0.45], ["Al", 0.5029, 0.5814, 0.7446], ["O", 0.4199, 0.6204, 0.4248], ["O", 0.2186, 0.1493, 0.461], ["O", 0.4566, 0.4165, 0.3747], ["Al", 0.7386, 0.6794, 0.6058], ["O", 0.762, 0.8944, 0.7835], ["O", 0.2455, 0.4133, 0.4988], ["O", 0.9111, 0.9673, 0.3857], ["O", 0.7176, 0.6791, 0.8392], ["Al", 0.768, 0.8761, 0.4203], ["O", 0.6829, 0.5275, 0.4565], ["Al", 0.7209, 0.8311, 0.8485], ["Al", 0.0162, 0.3148, 0.5759], ["O", 0.574, 0.7204, 0.7032], ["O", 0.4082, 0.9826, 0.8115], ["Al", 0.2124, 0.8873, 0.7985], ["Al", 0.2508, 0.9333, 0.5853], ["O", 0.6278, 0.109, 0.4908], ["Al", 0.3754, 0.4379, 0.5461], ["O", 0.4218, 0.8013, 0.5097], ["Al", 0.5069, 0.2939, 0.3835], ["O", 0.3645, 0.9246, 0.2807], ["O", 0.8606, 0.6152, 0.6288], ["O", 0.7382, 0.1833, 0.3578], ["O", 0.3283, 0.1578, 0.7797], ["O", 0.7176, 0.376, 0.5289], ["O", 0.2093, 0.9198, 0.7298], ["Al", 0.9885, 0.8573, 0.3894], ["O", 0.3458, 0.9746, 0.4376], ["Al", 0.4979, 0.7505, 0.3781], ["O", 0.6092, 0.8897, 0.8617], ["O", 0.7037, 0.0056, 0.668], ["Al", 0.0562, 0.9721, 0.8586], ["O", 0.1764, 0.9078, 0.8663], ["O", 0.4135, 0.6244, 0.7879], ["O", 0.6677, 0.9235, 0.4519], ["Tm", 0.5609, 0.0634, 0.4084], ["Al", 0.7951, 0.1914, 0.6612], ["Al", 0.3484, 0.3279, 0.6622], ["O", 0.9753, 0.4719, 0.3642], ["O", 0.1755, 0.7161, 0.7877], ["O", 0.9573, 0.907, 0.7056], ["O", 0.1303, 0.5078, 0.7448], ["Al", 0.2907, 0.6567, 0.7664], ["O", 0.388, 0.469, 0.7008], ["O", 0.3537, 0.4286, 0.6104], ["Al", 0.3211, 0.2394, 0.8351], ["O", 0.1356, 0.998, 0.3623], ["O", 0.6407, 0.5476, 0.7521], ["O", 0.8502, 0.7851, 0.443], ["O", 0.6275, 0.9267, 0.5657], ["Tm", 0.6062, 0.9062, 0.7357], ["O", 0.8842, 0.3067, 0.7071], ["O", 0.1581, 0.7061, 0.6759], ["O", 0.1658, 0.7224, 0.3254], ["Al", 0.5919, 0.946, 0.5042], ["O", 0.9721, 0.6568, 0.5003], ["O", 0.0277, 0.1917, 0.7602], ["H", 0.8174, 0.1737, 0.3465], ["H", 0.3755, 0.67, 0.1789], ["H", 0.1503, 0.4509, 0.2496], ["H", 0.4464, 0.0046, 0.2712], ["H", 0.5139, 0.2191, 0.8748], ["H", 0.2415, 0.926, 0.8922], ["H", 0.8752, 0.4888, 0.8616], ["H", 0.3729, 0.4827, 0.8169]]}, "definitions": "The barrier for holes is the channel's valence edge less the insulator's, and that for electrons is the insulator's conduction edge less the channel's. By our own rule, the glass's valence edge passes over one filled level for every 20 anions, which in oxides usually puts it 0.2 to 0.7 eV under the highest, and with nitrogen can put it further. Its conduction edge passes over up to as many empty levels that are spread over fewer than ten atoms.", "run_times": ["r²SCAN and HSE06 on the channel in our DFT code, 2 runs (3 to 12 atoms): 24 to 45 s each on 16 vCPUs (AMD EPYC, Intel Xeon).", "melt, quench and vibrations of the glass with PET-MAD, 6 runs (115 atoms): 1,409 to 2,331 s each on 4 vCPUs (AMD EPYC, Intel Xeon).", "r²SCAN relaxation of the glass in our DFT code, 6 runs (115 atoms): 147 to 387 s each on 16 vCPUs (AMD EPYC).", "levels of the glass in our DFT code, once with HSE06 and twice with dielectric-dependent PBE0, 6 runs (115 atoms): 240 to 818 s each on 16 vCPUs (AMD EPYC, Intel Xeon).", "melt and quench of the film with PET-MAD, 16 runs (147 atoms): 2,008 to 3,224 s each on 4 vCPUs (AMD EPYC).", "relaxation of the sheet on the film with PET-MAD and D3, 16 runs (183 atoms): 405 to 736 s each on 4 vCPUs (AMD EPYC, Intel Xeon).", "r²SCAN+rVV10 relaxation of the stack in our DFT code, 16 runs (183 atoms): 72 to 157 s each on 16 vCPUs (AMD EPYC)."]}